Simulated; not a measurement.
{"compound": "Cu(C10H19N2)2", "formula": "C20H38CuN4", "g_per_mol": 398.1, "ligands_with_charges_guessed_from_their_bond_lengths": {"C10H19N2": "C[N-]C(C)=CC(C)=NCC(C)C, bound by 2 N"}, "crystal": "The start is a measured structure (at 293 K, Park and Marshall, 2005, doi:10.1021/ja051158s; COD 4119095). As it's used here, it's in C2/c and is made of molecules, with 2 C20H38CuN4 in a primitive cell.", "method": "Plane-wave PAW DFT in VASP 6.6.1, at 520 eV, without spin–orbit coupling. rev-vdW-DF2 relaxed the crystal, with its cell and in its starting symmetry unless a mode at Γ proved clearly unstable, and the free molecule. r²SCAN-D4, r²SCAN+rVV10 and, in all but the dearest crystals, PBE0-D4 are single points on those structures. The compound is taken to stay this crystal and to evaporate whole: melting, other crystal forms, the loss of a ligand and decomposition weren't calculated, so a value doesn't show that it can be sublimed. Each molecule is in a cube that keeps it over 9 Å from its images, with a dipole correction. The crystal's k-mesh is 2×2×1 for its energies, in a primitive cell of 8.2×8.7×17.0 Å, and repeats over at least 10.5 Å for its relaxation. PBE0's exact exchange is cut off at 7 Å in both phases. No larger or smaller molecule was tried in the vapour. Its vibrations weren't calculated, so it has no vapour pressure, and the crystal's stability is untested.", "known_errors": ["In a check against measurements, rev-vdW-DF2 met our marks for enthalpies and temperatures, but missed our mark for changes between like compounds. They're mostly halides, carbonyls, cyclopentadienyls and β-diketonates, with no amide or alkoxide. Some vibrations, single points and gases' shapes were redone after its first scores.", "On 69 measured crystals the enthalpy's mean error was 13% in rev-vdW-DF2, 13% in r²SCAN-D4, 19% in r²SCAN+rVV10 and 11% in PBE0-D4, with biases of +8%, +3%, +17% and +3%. Part of that is the measurements', as two of one compound differ by 13% on average, in the 39 that have several. In rev-vdW-DF2 the change between 92 like pairs was off by 14 kJ/mol (81% of its mean size), with the right sign in 40 of the 53 changes of 10 kJ/mol or more.", "On 29, the kelvins at which a measured pressure is reached were off by 8%, 12%, 8% and 12%, in that order of methods, and the pressures by a mean 1.0, 1.6, 1.0 and 1.7 powers of ten. For the 16 metal-organics, hypothetical packings included, log10 of the calculated pressure over the measured one averaged +1.2, +1.9, +0.1 and +2.4, and 9 M(acac)3's entropies of sublimation were 12 to 20% too high, which r²SCAN+rVV10's high enthalpies offset.", "Hypothetical packings were off by 24% in 25 enthalpies and 15% in 6 temperatures, in rev-vdW-DF2. The worst temperature, ZrBr4's, was off by -44%.", "A second DFT program, our DFT code, repeated 44 early crystals' static energies on the same structures. It differed by a mean 1.5% in r²SCAN+rVV10, but was always lower in rev-vdW-DF2: by 4 to 7% for compounds with carbon, and by up to 18% for halides.", "In small crystals, 680 eV (six tested) or finer grids (five) moved the static energies by 0.6% at most. Another 3 Å on the least vacuum and the mesh's least repeat (eleven) moved them by up to 0.3%, or 2% in SbI3. A larger cell for the vibrations moved six crystals' entropies by up to 1.6%, and their lowest optical modes by up to 7%, but in 39 whose first cell had forces of over 0.04 eV/Å it moved the entropy by up to 6%, and in 17 of those a low mode by 10 to 58%. ", "For a random 30 early molecules of over 35 atoms, a longer search of the gas's shapes, from another seed, gained at most 0.6 kJ/mol (0.3% of the static energy). "], "spin": {"net_unpaired_electrons": "1", "about": "The lowest that was found in r²SCAN, for the molecule in its starting shape. It's held in both phases, with the crystal's molecules parallel.", "others_in_kJ_per_mol_above_it": {"3": 247}}, "sublimation": [{"change": "Cu(C10H19N2)2, crystal → Cu(C10H19N2)2, gas", "static_energy_kJ_per_mol": {"rev-vdW-DF2": 136.1, "r²SCAN-D4": 124.1, "r²SCAN+rVV10": 143.1, "PBE0-D4": 114.8, "range": "28.3 kJ/mol, 22% of their mean size"}, "enthalpy_at_298_K_kJ_per_mol_guessed_as_2RT_less": {"rev-vdW-DF2": 131.1, "r²SCAN-D4": 119.1, "r²SCAN+rVV10": 138.1, "PBE0-D4": 109.8, "range": "28.3 kJ/mol, 23% of their mean size"}}], "parts_of_the_first_static_energy_kJ_per_mol": {"parting_the_rigid_molecules_in_rev-vdW-DF2": 149.2, "their_relaxing_in_the_gas_in_rev-vdW-DF2": -13.1, "the_D4_term_of_r²SCAN-D4": 85.4, "the_D4_term_of_PBE0-D4": 133.7}, "in_rev-vdW-DF2": {"mean_bonds_Å": {"measured": {"Cu–N": 1.95}, "relaxed_crystal": {"Cu–N": 1.966}, "gas": {"Cu–N": 1.961}}, "crystal": {"density_g_per_cm3": 1.239, "short_contacts_between_molecules_Å": {"C···H": 2.7, "H···H": 2.18, "C···C": 3.52}, "space_group": "C2/c", "hall_symbol": "-C 2yc", "cell_Å_and_degrees": [15.288, 8.249, 17.033, 90.0, 96.558, 90.0], "fractional_sites": "Cu 0.0000 0.8883 0.7500; N 0.9798 0.0337 0.6583; N 0.9083 0.7304 0.7124; C 0.8769 0.8523 0.5838; C 0.9253 0.9980 0.5939; C 0.8683 0.7273 0.6390; C 0.9122 0.1183 0.5265; C 0.8101 0.5860 0.6096; C 0.5262 0.6883 0.6601; C 0.7408 0.6834 0.7971; C 0.8434 0.5427 0.9016; C 0.8943 0.6030 0.7691; C 0.8366 0.6610 0.8320; H 0.8389 0.8365 0.5262; H 0.8824 0.2312 0.5459; H 0.9747 0.1534 0.5046; H 0.8683 0.0688 0.4767; H 0.8480 0.4720 0.6125; H 0.7834 0.6054 0.5477; H 0.7548 0.5680 0.6449; H 0.5669 0.6987 0.6106; H 0.5704 0.6976 0.7154; H 0.9814 0.2945 0.6565; H 0.7009 0.7324 0.8415; H 0.7110 0.5662 0.7772; H 0.7355 0.7676 0.7465; H 0.9119 0.5308 0.9296; H 0.8194 0.4212 0.8823; H 0.8024 0.5839 0.9469; H 0.9591 0.5687 0.8000; H 0.8651 0.4921 0.7406; H 0.8636 0.7799 0.8533"}, "gas": {"Cu(C10H19N2)2": {"search": "The learned potential OrbMol-v2 relaxed 40 shaken starts, with any groups turned, and no other isomer tried. DFT relaxed the shape that it has in the crystal's start, and the potential's lowest. They ended within 0.3 kJ/mol.", "ligand_atoms_at_bonding_distance": "Cu has 4 N", "dipole_D_in_r²SCAN": 0.42, "structure_Å": "Cu -0.231 0.390 0.044; N -1.295 1.327 -1.305; N -0.394 1.526 1.630; N -0.922 -1.412 -0.321; N 1.706 0.088 0.170; C -2.170 -0.710 -2.267; C 1.896 1.174 2.320; C -2.025 0.693 -2.218; C 0.601 1.712 2.492; C -1.670 -1.693 -1.384; C 2.418 0.428 1.240; C -2.744 1.490 -3.285; C 0.364 2.529 3.743; C -2.031 -3.128 -1.717; C 3.873 0.016 1.363; C -1.238 2.783 -1.337; C -1.683 2.151 1.899; C -1.749 -1.774 2.560; C 0.330 -3.189 2.820; C 2.137 1.119 -2.634; C 2.329 -1.304 -3.332; C -0.422 -2.484 0.534; C 2.310 -0.704 -0.898; C -0.354 -2.083 2.015; C 1.781 -0.328 -2.290; H -2.777 -1.087 -3.091; H 2.599 1.387 3.125; H -3.457 2.202 -2.838; H -2.033 2.086 -3.881; H -3.296 0.830 -3.965; H 0.048 3.556 3.494; H 1.273 2.587 4.354; H -0.440 2.091 4.357; H -1.130 -3.754 -1.826; H -2.598 -3.174 -2.655; H -2.648 -3.582 -0.925; H 3.990 -1.076 1.275; H 4.281 0.330 2.331; H 4.489 0.473 0.571; H -0.838 3.154 -2.298; H -0.568 3.131 -0.540; H -2.227 3.256 -1.185; H -2.105 1.816 2.864; H -2.389 1.864 1.109; H -1.628 3.256 1.927; H -1.698 -1.417 3.601; H -2.383 -2.679 2.544; H -2.246 -1.000 1.955; H 1.350 -3.383 2.450; H -0.237 -4.134 2.758; H 0.405 -2.913 3.883; H 3.232 1.244 -2.708; H 1.699 1.415 -3.601; H 1.766 1.810 -1.862; H 2.039 -2.342 -3.102; H 3.432 -1.263 -3.373; H 1.949 -1.062 -4.336; H 0.591 -2.793 0.200; H -1.058 -3.385 0.460; H 2.118 -1.783 -0.721; H 3.409 -0.585 -0.913; H 0.261 -1.169 2.093; H 0.681 -0.422 -2.274"}}}, "run_times": ["r²SCAN single point on a molecule, to choose its spin, in VASP, 2 runs (63 atoms): 216 to 354 s each on 16 vCPUs (AMD EPYC).", "rev-vdW-DF2 relaxation of a crystal and its cell in VASP (126 atoms): 5,233 s on 16 vCPUs (AMD EPYC).", "single points on a crystal, up to r²SCAN+rVV10, in VASP (126 atoms): 2,158 s on 16 vCPUs (AMD EPYC).", "single points on a crystal, up to PBE0, in VASP (126 atoms): 22,383 s on 16 vCPUs (Intel Xeon).", "rev-vdW-DF2 single point on a molecule in its crystal's shape, in VASP (63 atoms): 1,669 s on 16 vCPUs (AMD EPYC).", "a search of a molecule's shapes, with the learned potential OrbMol-v2 (63 atoms): 320 s on 8 vCPUs (Intel Xeon).", "rev-vdW-DF2 relaxation of a molecule in VASP, 2 runs (63 atoms): 1,599 to 3,463 s each on 16 vCPUs (AMD EPYC).", "single points on a molecule, up to r²SCAN+rVV10, in VASP (63 atoms): 1,947 s on 16 vCPUs (AMD EPYC).", "single points on a molecule, up to PBE0, in VASP (63 atoms): 896 s on 16 vCPUs (AMD EPYC)."]}